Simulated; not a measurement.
{"formula": "Mg2Au4AlSn", "space_group": "R-3m", "property": "Mössbauer parameters", "of": {"nucleus": "119Sn"}, "method": {"name": "r²SCAN", "program": "dft", "known_error": "In our tests its isomer shifts missed 27 measured ones by 0.12 mm/s on average, and its splittings were typically a quarter off, and too large for tin(II)."}, "notes": ["The parameters are for atoms at rest. Velocities are for the γ ray of 23.87 keV. The splitting has the sign of eQVzz, for the excited level's tabulated quadrupole moment Q of −132 mb (Stone, IAEA, INDC(NDS)-0833, 2021).", "The isomer shift is against CaSnO₃ or SnO₂, from the density at the nucleus by a straight line that is fitted to the measured shifts of 27 sites. How well it ranks similar crystals hasn't been tested.", "Spin–orbit coupling is left out, which can move the gradients at and beside Au and Sn. In our tests it moved some heavy elements' by next to nothing, and Bi's in Bi₂Se₃ by over half."], "values": {"sites": {"Sn": {"isomer_shift_mm_per_s": 2.22, "quadrupole_splitting_mm_per_s": -0.52, "Vzz_1e21_V_per_m2": 6.24, "asymmetry": 0, "Vzz_axis": "along c (towards a neighbouring Au)"}}}, "structure": {"cell": {"a": 4.629, "c": 23.426}, "sites": [["Mg", "6c", 0, 0, 0.2484], ["Au", "6c", 0, 0, 0.1137], ["Au", "6c", 0, 0, 0.3644], ["Al", "3a", 0, 0, 0], ["Sn", "3b", 0, 0, 0.5]], "relaxed_in": "r²SCAN", "starting_structure": "a calculated one from the Alexandria database"}, "ground_state": {"method": "r²SCAN", "program": "dft", "energy_above_hull_meV_per_atom": 75, "magnetic_order": "none"}, "notes_on_the_results": {"notes": ["By Löwdin's projections, Sn's valence shell holds 1.75 s and 3.42 p electrons, of which the p orbital along the axis of Vzz holds 1.10 electrons, and the two across it 1.16 each on average. These counts move charge from anions to cations, so they compare only between sites with like neighbours, and to about 0.03 electron. In our tests an imbalance of under 0.2 electron followed the gradient poorly. In a few test crystals an s electron was worth about +3.6 mm/s of shift, and a p electron −0.4."]}, "run_times": {"this_property": ["r²SCAN single point with electric field gradients (8 atoms, 2,916 k-points): 14 s on 16 vCPUs (AMD EPYC).", "r²SCAN single point with electric field gradients (8 atoms, 1,372 k-points): 23 s on 4 vCPUs (AMD EPYC).", "r²SCAN single point (8 atoms, 722 k-points): 14 s on 4 vCPUs (AMD EPYC).", "Together these used 6.2 vCPU-minutes."]}}